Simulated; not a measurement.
{"formula": "Rb3ZnF6", "space_group": "I4/m", "property": "band gap", "method": {"name": "HSE06, without phonons or spin–orbit coupling", "program": "dft", "known_error": "We have no test on such magnets, and in our tests on 44 magnetic insulators of 3d metals HSE06 missed the measured gap by 0.7 eV on average."}, "notes": ["The least direct gap is taken within one spin.", "HSE06's band edges were sought on its k-mesh, at points where the ground state's bands lie at or near their edges, and where its own levels pointed to a narrower gap. So a place that symmetry doesn't fix is usually taken from those bands, and is only rough.", "Coordinates of k are in the reciprocal axes of the conventional cell.", "The remaining notes are on the crystal's structure and ground state.", "Without a U, r²SCAN can turn an insulating oxide or halide with moments into a metal.", "r²SCAN can give a metal moments that are too large, or that the real one lacks, and can choose the wrong order."], "caution": "The crystal's structure or ground state is in some doubt; see the notes after the results.", "structure": {"cell": {"a": 6.184, "c": 9.441}, "sites": [["Rb", "2a", 0, 0, 0], ["Rb", "4d", 0, 0.5, 0.25], ["Zn", "2b", 0, 0, 0.5], ["F", "4e", 0, 0, 0.2833], ["F", "8h", 0.2236, 0.3687, 0]], "relaxed_in": "r²SCAN", "starting_structure": "a calculated one from the Alexandria database"}, "values": {"band_gap_eV": 1.05, "gap_type": "indirect", "valence_top_at": "zone-boundary point k = (0.5, 0, 0.5)", "conduction_bottom_at": "zone-boundary point k = (0, 0, 1)", "least_direct_gap_eV": 1.14, "least_direct_gap_at": "near k = (0, 0, 0.51)", "sizes_of_the_largest_moments_within_atomic_spheres_μB": {"Zn": 0.32, "F": 0.17}}, "ground_state": {"method": "r²SCAN", "program": "dft", "energy_above_hull_meV_per_atom": 12, "band_gap_eV": 0.0, "magnetic_order": "ferromagnetic", "kind_of_order_is_decided_in_this_method": false}, "notes_on_the_results": {"notes": ["Both edges belong to the minority spin.", "The structure was relaxed as a metal's, since r²SCAN leaves it no gap.", "The remaining notes are on the crystal's structure and ground state.", "The crystal's relaxation began in space group P-1 with 10 atoms in the primitive cell, and ended within 0.03 Å of the higher symmetry of space group I4/m.", "The magnetic order is undecided, since the lowest states are too close to rank with confidence."]}, "run_times": {"this_property": ["HSE06 single point with band energies, 2 runs (10 atoms, 108 k-points, spin-polarised): 68 s (bands at 6 k-points) and 94 s (bands at 26 k-points) on 16 vCPUs (Intel Xeon)."]}}